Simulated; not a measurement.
{"formula": "Hg2SIBr", "space_group": "C2/m", "property": "band gap", "method": {"name": "HSE06, without phonons or spin–orbit coupling, but for the values that name the coupling", "program": "dft", "known_error": "In our tests on 150 semiconductors to which it gave 1 to 4 eV, HSE06 missed the measured gap by 0.3 eV on average, and was up to about 1 eV too narrow in ionic ones."}, "notes": ["The change that spin–orbit coupling makes to the gap is from HSE06 made self-consistent with it.", "In our tests on 16 gaps under 4 eV, HSE06 with the coupling was 0.2 eV narrower than measured on average, and it can be 1 eV narrower in an ionic crystal.", "Coordinates of k are in the reciprocal axes of the conventional cell."], "structure": {"cell": {"a": 13.603, "b": 4.251, "c": 11.567, "beta": 111.76}, "sites": [["Hg", "4i", 0.0611, 0, 0.3642], ["Hg", "4i", 0.3448, 0, 0.1534], ["S", "4i", 0.4684, 0, 0.7589], ["I", "4i", 0.1783, 0, 0.6177], ["Br", "4i", 0.1486, 0, 0.054]], "relaxed_in": "r²SCAN+rVV10", "starting_structure": "a calculated one from the Alexandria database"}, "values": {"band_gap_eV": 2.03, "gap_type": "indirect", "valence_top_at": "zone-boundary point k = (1, 0, 0)", "conduction_bottom_at": "Γ", "least_direct_gap_eV": 2.12, "least_direct_gap_at": "Γ", "band_gap_with_spin_orbit_eV": 1.95, "gap_type_with_spin_orbit": "indirect, but nearly direct", "least_direct_gap_with_spin_orbit_eV": 1.97}, "ground_state": {"method": "r²SCAN+rVV10", "program": "dft", "energy_above_hull_meV_per_atom": 55, "band_gap_eV": 1.41, "band_gap_with_spin_orbit_eV": 1.35, "magnetic_order": "none"}, "run_times": {"this_property": ["HSE06 single point with band energies (10 atoms, 54 k-points, bands at 2 k-points): 31 s on 16 vCPUs (Intel Xeon).", "HSE06 single point (10 atoms, 16 k-points): 12 s on 16 vCPUs (Intel Xeon).", "HSE06+SOC single point (10 atoms, 16 k-points): 69 s on 16 vCPUs (Intel Xeon).", "Together these used 30 vCPU-minutes."]}}